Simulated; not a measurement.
{"formula": "AsPO4", "space_group": "P2_1/m", "property": "point defect", "of": {"defect": "O vacancy", "site": ["O", "4f", 0.1958, 0.5627, 0.2279]}, "method": {"name": "DD-RSH-CAM supercell at one k-point, with the atoms held where r²SCAN+rVV10 left them after a search in PBEsol, and corrected for its size", "program": "VASP 6.6.1, with our DFT code for the band gap and the permittivities, and pydefect 0.10.1 for the correction", "known_error": "Seven anion vacancies' levels were 0.2 eV from measured ones on average."}, "notes": ["Only the nearest neighbours are listed, so longer bonds may be left out.", "In our tests on nine oxides of Zn, Cd or main-group metals, DD-RSH-CAM's gap was always wider than the measured one, by 0.7 eV on average. So this gap may be too wide, and levels may lie nearer one edge or both than is given.", "The remaining notes are on the crystal's structure and ground state.", "The gap in r²SCAN+rVV10 is typically 20 to 30% too narrow, by our tests."], "caution": "Some of these results are doubtful; see the notes after them.", "structure": {"cell": {"a": 4.553, "b": 6.55, "c": 5.065, "beta": 92.39}, "sites": [["As", "2e", 0.2092, 0.25, 0.2105], ["P", "2e", 0.717, 0.25, 0.6139], ["O", "2e", 0.3774, 0.25, 0.5465], ["O", "2e", 0.8421, 0.25, 0.3291], ["O", "4f", 0.1958, 0.5627, 0.2279]], "relaxed_in": "r²SCAN+rVV10", "starting_structure": "a calculated one from the Open Quantum Materials Database"}, "values": {"host_band_gap_eV": 7.79, "stable_charges": [2, 0], "further_charges_may_be_stable": true, "transition_levels": [{"charges": "+2/0", "above_valence_band_eV": 4.28, "below_conduction_band_eV": 3.51}]}, "ground_state": {"method": "r²SCAN+rVV10", "program": "our DFT code", "energy_above_hull_meV_per_atom": 23, "magnetic_order": "none"}, "notes_on_the_results": {"notes": ["By its imaginary polar vibration the perfect crystal would distort at 0 K, and these numbers are for the undistorted form.", "Charges from +2 to −4 were calculated, in a supercell of 72 atoms whose images lie 9.5 Å apart. There, at one mean-value k-point, away from Γ, VASP relaxed 17 defect structures with PBEsol, and then, with r²SCAN+rVV10, the best at each charge that the defect held. A relaxation stops, often at its first step in the second functional, once it is predicted to gain under 4 meV more in the first or 8 meV in the second, and that gain is counted. One that runs out of steps may have up to 50 meV left. The size correction (after Kumagai and Oba) uses a static permittivity taken as 5 to over 200 by axis. In our DFT code's perturbation theory with r²SCAN a polar vibration is imaginary, at 76i cm⁻¹, so the crystal has no static permittivity of its own, and that vibration is taken as real and very soft. Of three sites it is on the one that is lowest at a charge of +2, by 0.67 and 3.01 eV in PBEsol. Its other charges were started only there, and on another site its levels may differ.", "VASP then ran DD-RSH-CAM on seven of the defect's structures and on the perfect cell, with the atoms held. Those are the states that were stable in r²SCAN or might become so, and the hybrid hasn't tested any other charge. The valence-band top is the perfect cell's highest level, moved by r²SCAN's step from its k-point to the true top, and the gap of 7.8 eV is DD-RSH-CAM's by our DFT code. DD-RSH-CAM's share of exact exchange falls from 100% at short range to 30% at long range, which is the inverse of the crystal's electronic permittivity, and is half way between at 0.3 Å.", "The study in r²SCAN has these doubts. A charge more negative than −2 would be unusual for this defect, and isn't counted. Whether a charge more negative than 0 is stable isn't known, since that turns on an energy that this method can't give. The hybrid ran only on its structures, so a level beside a charge of −4 isn't settled here either.", "As the Fermi level rises through the gap, the defect's charge seems to go from +2 to 0, then −4. (+2/0) lies 4.28 eV above the valence-band top and 3.51 eV below the conduction-band bottom. It takes more than one electron at once (negative U), and there the charge +1 lies 0.82 eV higher. (0/−4) isn't settled, and came out 4.51 eV above the valence-band top and 3.29 eV below the conduction-band bottom. It takes more than one electron at once (negative U), and there the charge −1 lies 0.85 eV higher, −2 lies 0.31 eV higher and −3 lies 0.40 eV higher.", "Counting from the valence-band top, the study from r²SCAN+rVV10's energies, in HSE06's gap of 6.1 eV, has (+2/0) at 3.07 eV; (0/−4) at 3.31 eV. That puts (+2/0) 3.07 eV and (0/−4) 2.83 eV below HSE06's conduction-band bottom. Not all of that study's levels are settled.", "At a charge of +2, its nearest P (at first 1.51 Å away) moves about 0.9 Å outwards. At a charge of 0, its nearest P (at first 1.51 Å away) moves about 0.2 Å inwards. At a charge of −4, one As atom nearby moves 1.3 Å towards the site, and then has 1 P at 2.19 Å and 1 As at 2.33 Å, while one other As atom moves 0.9 Å towards the site.", "At a charge of −2, DD-RSH-CAM leaves a force of 1.4 eV/Å, net of any in the perfect cell, on an atom of a localised state that misses being stable by 0.31 eV, so that state might gain up to some tenths of an eV by relaxing.", "At a charge of 0 at least one starting structure didn't settle, or rearranged the whole cell, and is left out. At a charge of −4 the defect has more electrons than its kind usually holds. The extra electrons may be trapped on the host's atoms beside it, and no run shows whether they would be lower if trapped far away.", "The remaining notes are on the crystal's structure and ground state.", "The crystal lies 23 meV per atom above another structure of this formula, a measured one (COD 9009805) in space group Pnma."]}, "run_times": {"this_property": ["Our DFT code, r²SCAN DFPT permittivity and Born charges with their ground state (12 atoms, 60 k-points, further k-points of its own for the field's response): 21 s on 16 vCPUs (AMD EPYC).", "Our DFT code, RPA@r²SCAN dielectric matrix at one q-point with its ground state (12 atoms, 4 k-points, 630 empty bands, 150 eV screening cutoff): 14 s on 16 vCPUs (Intel Xeon).", "Our DFT code, DD-RSH-CAM single point (12 atoms, 45 k-points): 16 s on 16 vCPUs (AMD EPYC).", "Our DFT code, DD-RSH-CAM's screened stand-in single point with band energies (12 atoms, 45 k-points, bands at 8 k-points): 2.2 min on 16 vCPUs (Intel Xeon).", "Our DFT code, r²SCAN single point, 2 runs (12 atoms): 8 s (60 k-points) and 16 s (240 k-points) on 4 vCPUs (AMD EPYC).", "Our DFT code, r²SCAN single point with band energies (12 atoms, 60 k-points, bands at 132 k-points): 7 s on 16 vCPUs (AMD EPYC).", "Our DFT code, r²SCAN single point with band energies, 2 runs (12 atoms, 60 k-points): 9 s (bands at 18 k-points) and 11 s (bands at 19 k-points) on 4 vCPUs (AMD EPYC).", "Our DFT code, HSE06 single point with band energies (12 atoms, 45 k-points, bands at 10 k-points): 94 s on 16 vCPUs (Intel Xeon).", "Our DFT code, r²SCAN single point with band energies (12 atoms, 126 k-points, bands at 4 k-points): 7 s on 4 vCPUs (AMD EPYC).", "Our DFT code, r²SCAN DFPT Γ-point phonons, permittivity and Born charges with their ground state (12 atoms, 60 k-points, further k-points of its own for the field's response): 19 s on 16 vCPUs (AMD EPYC).", "pydefect, finite-size charge corrections, 26 runs: 4 to 6 s each on 4 vCPUs, summing to 2.1 min.", "Its runs, timed or not, include those on the perfect crystal, and the semilocal search for the defect's structures."]}}